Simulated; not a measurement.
{"material": "amorphous SiO₂/largely crystalline HfO₂ with an oxide layer of 50% In and 50% Ti", "family": "dipole layers between amorphous silica and largely crystalline hafnia", "design": {"dopant": "In", "codopant": "Ti", "share": 50}, "added_cations_1e14_per_cm2": {"In": 3.63, "Ti": 3.63}, "method": "Learned potentials made this structure. NEP89 quenched the two films, and PET-MAD relaxed them, and then, with every mass set to 25 u, melted the middle of the stack at 5000 K, held it at 3200 K for 4.5 ps, cooled it to 1400 K in 9 ps and then to 100 K, and relaxed it. r²SCAN at 500 eV (PAW, Γ point, dipole correction) then relaxed it for up to 12 steps, towards 0.12 eV/Å. Atoms tagged 0 stayed where the potentials put them, and those tagged 2 moved as one body. The undoped stacks' and crystalline oxides' values were calculated beforehand in the DFT code, with the same PAW files. A threshold shift is the vacuum step of a blank, which is the same stack with a layer of HfO₂, less this stack's.", "check_against_measurements": "This method missed its check: for six elements, differences between mean shifts were 0.32 V off, where 0.25 was allowed and predicting no change gives 0.44. That supports a large change's direction, and not its size. The other quantities are unchecked. No measured shift was compared for In. Measured with Ti alone, in other stacks: about +0.25 V for 1 nm of its oxide (Maeng et al., Applied Physics Letters 96, 082905, 2010).", "limits": "There is no silicon channel, gate metal or fixed charge, and the layer was put at the interface by hand. The potentials have no explicit long-range electrostatics. PET-MAD's energies favour large dipoles more than r²SCAN's do, so it probably exaggerates differences between layers. The slab's free faces can set its gap. The melt's height is fixed by an assumed volume for each oxide, which the added thickness mostly repeats.", "note": "This is one small glass. Its step scatters from glass to glass by 0.6 to 1.2 V, depending on the layer, so only the mean of many is a prediction. A state's shares are as the DFT code divides it among the atoms, and another division would give other shares.", "zero_of_the_shifts": "The blank only adds HfO₂ to HfO₂, which should shift nothing, yet its vacuum step lies 0.26 ± 0.05 V from that of the stack with no layer, for an unknown cause. So the zero of these shifts is unsure by about that much, and those from the blank were mostly more negative than the measured ones. This layer's mean shift is negative from the blank and positive from the stack with no layer, so the calculation doesn't show which way it moves a threshold.", "threshold_shift_of_all_cells_V": {"mean": -0.048, "standard_error": 0.059, "cells": 126, "mean_from_the_stack_with_no_layer": 0.223}, "r2SCAN": {"vacuum_step_hafnia_less_silica_eV": -1.075, "slab_gap_eV": 2.871, "highest_filled_state_shares": {"O": 0.96, "Si": 0.0, "Hf": 0.04, "In": 0.0, "Ti": 0.0}, "lowest_empty_state_shares": {"O": 0.24, "Si": 0.01, "Hf": 0.01, "In": 0.06, "Ti": 0.69}, "threshold_shift_V": 0.099, "largest_force_left_eV_per_angstrom": 0.088, "dopants": {"In": {"effective_coordination_number": 4.61, "oxygen_bond_angstrom": 2.118, "share_of_its_oxygens_on_Si": 0.44, "share_of_its_oxygens_on_Hf": 0.25}, "Ti": {"effective_coordination_number": 3.94, "oxygen_bond_angstrom": 1.849, "share_of_its_oxygens_on_Si": 0.33, "share_of_its_oxygens_on_Hf": 0.27}}, "Si_O_Si_bridges": 44, "oxygens_on_one_Si": 9, "O_O_bonds": 0}, "structure_from_the_learned_potentials": {"cell_angstrom": [10.5, 10.5, 29.0], "elements": "O O O O O O Si O Si Si Si O O O O O Si Si Si O O O O O O Si Si Si O O O Si O O O O Si O O O O Si O O O O Si Si O O Si Si O O Si O O O O O Si Si Si Si O O O Si O O O Si O O Hf O O Hf O Hf O O O Hf O Hf O O O O Hf O Hf Hf Hf Hf O O O O O O Hf O O O Hf O Hf O O O O Hf O O Hf Hf O O O Hf O O Hf O Hf O O O Hf Hf O O O Hf Hf O O O O Hf O O O O O O O O O In O In O In Ti Ti O Ti O In O O O Ti", "tags": "1011100110110100010100100110001000010111100100001000111100111110010101012111221222212211122121112112112221111211222212122112211221112212211122211111111111111111111111", "positions_angstrom": [[7.956, 2.748, 9.62], [5.072, 6.774, 6.474], [5.205, 6.579, 10.04], [7.742, 1.747, 12.44], [7.435, 9.566, 12.579], [7.881, 7.636, 6.137], [1.552, 8.604, 6.48], [2.894, 6.66, 10.808], [3.874, 5.724, 9.867], [4.148, 9.952, 6.312], [8.162, 0.283, 11.761], [0.62, 6.75, 9.982], [2.979, 3.093, 6.382], [4.036, 2.278, 12.202], [3.766, 5.393, 8.204], [9.77, 1.144, 8.569], [4.413, 2.364, 6.613], [7.045, 7.924, 12.514], [8.202, 1.289, 8.973], [3.867, 4.324, 10.682], [1.189, 4.68, 7.963], [5.832, 3.13, 6.305], [1.201, 8.559, 11.915], [2.469, 7.542, 7.344], [9.342, 5.638, 5.416], [1.415, 7.022, 11.355], [3.468, 0.814, 11.847], [9.357, 4.074, 5.863], [6.7, 7.83, 8.329], [0.802, 9.751, 7.343], [9.151, 3.939, 13.596], [0.252, 5.694, 8.824], [4.373, 0.968, 5.765], [9.897, 6.681, 7.824], [2.63, 5.498, 5.881], [7.39, 5.457, 9.255], [3.447, 0.871, 8.766], [9.756, 0.134, 11.865], [0.718, 9.898, 9.92], [1.292, 4.263, 15.866], [7.806, 4.309, 11.507], [7.42, 2.819, 6.585], [1.883, 1.278, 8.583], [4.156, 4.586, 13.416], [0.444, 3.66, 5.775], [4.423, 2.023, 8.201], [1.805, 4.212, 6.506], [0.62, 0.262, 8.582], [7.401, 7.538, 10.959], [3.784, 10.035, 7.905], [9.432, 7.019, 6.284], [6.34, 7.835, 6.751], [4.272, 10.409, 12.955], [9.82, 4.642, 9.672], [6.718, 6.871, 9.641], [0.888, 6.328, 12.734], [8.34, 2.939, 5.177], [7.462, 1.465, 7.518], [5.472, 7.79, 12.867], [3.824, 0.501, 10.303], [5.149, 4.012, 14.584], [8.275, 4.289, 9.937], [3.433, 3.788, 12.166], [3.541, 6.37, 6.929], [8.438, 3.956, 7.261], [7.748, 0.262, 10.156], [2.795, 9.296, 5.607], [7.824, 3.343, 12.789], [5.598, 9.187, 6.187], [1.871, 0.618, 12.02], [0.24, 7.899, 5.74], [0.734, 10.076, 11.529], [7.821, 3.078, 21.805], [5.224, 4.866, 15.946], [2.413, 6.565, 19.611], [6.794, 2.452, 17.783], [7.821, 10.079, 21.806], [3.983, 1.324, 22.302], [3.734, 4.835, 20.027], [1.317, 6.573, 23.397], [7.865, 1.326, 23.762], [10.349, 6.575, 22.004], [10.348, 3.075, 22.006], [7.754, 3.111, 19.69], [2.612, 4.824, 23.774], [1.318, 3.073, 23.398], [1.222, 6.589, 17.896], [8.228, 4.336, 16.054], [1.108, 10.271, 17.996], [7.864, 4.826, 23.76], [6.572, 3.073, 23.392], [3.878, 10.142, 18.269], [9.235, 4.824, 22.29], [2.498, 3.101, 19.681], [5.198, 1.256, 18.601], [7.695, 10.016, 19.711], [0.171, 1.324, 23.818], [9.007, 1.35, 20.146], [7.282, 1.594, 15.255], [5.425, 1.323, 23.823], [9.237, 3.166, 18.229], [9.235, 6.44, 18.154], [1.318, 10.073, 23.398], [0.171, 4.825, 23.82], [2.571, 6.577, 21.816], [6.494, 1.344, 20.066], [0.202, 4.868, 17.841], [8.852, 4.823, 20.231], [5.127, 8.391, 18.572], [10.347, 10.074, 22.007], [6.62, 3.874, 13.798], [3.794, 1.412, 20.135], [5.096, 10.074, 22.01], [6.572, 6.573, 23.391], [2.612, 1.327, 23.775], [5.424, 8.323, 23.823], [5.087, 5.108, 18.002], [9.235, 1.324, 22.29], [1.281, 1.349, 20.02], [2.57, 3.078, 21.815], [7.822, 6.578, 21.805], [7.762, 6.512, 19.602], [6.331, 10.07, 18.156], [2.612, 8.326, 23.772], [3.984, 8.324, 22.301], [6.496, 8.296, 20.0], [10.357, 8.272, 18.284], [5.425, 4.824, 23.823], [7.864, 8.325, 23.76], [1.28, 2.88, 18.008], [2.382, 10.11, 19.645], [10.34, 1.316, 18.567], [0.17, 8.323, 23.82], [5.096, 3.074, 22.01], [3.853, 6.685, 18.145], [6.572, 10.073, 23.392], [9.235, 8.324, 22.29], [2.105, 0.866, 15.614], [5.105, 9.419, 15.326], [6.355, 6.758, 17.996], [5.096, 6.573, 22.009], [3.983, 4.823, 22.302], [2.57, 10.08, 21.816], [6.458, 4.672, 19.407], [7.805, 6.93, 13.579], [3.981, 3.039, 18.007], [10.041, 6.119, 14.992], [3.767, 8.323, 20.14], [8.999, 8.225, 20.09], [2.779, 7.907, 14.335], [1.859, 3.712, 12.41], [5.536, 0.776, 14.628], [0.166, 8.618, 16.311], [2.615, 2.683, 16.307], [1.199, 4.794, 19.621], [0.694, 7.874, 14.363], [0.534, 0.0, 15.825], [4.262, 8.696, 13.91], [1.27, 8.343, 19.76], [8.168, 2.503, 16.496], [9.144, 10.036, 18.337], [0.789, 4.556, 13.884], [9.806, 1.376, 16.438], [0.291, 9.899, 14.159], [4.51, 2.55, 15.05], [8.449, 5.471, 14.637]]}, "structure_after_r2SCAN": {"cell_angstrom": [10.5, 10.5, 29.0], "elements": "O O O O O O Si O Si Si Si O O O O O Si Si Si O O O O O O Si Si Si O O O Si O O O O Si O O O O Si O O O O Si Si O O Si Si O O Si O O O O O Si Si Si Si O O O Si O O O Si O O Hf O O Hf O Hf O O O Hf O Hf O O O O Hf O Hf Hf Hf Hf O O O O O O Hf O O O Hf O Hf O O O O Hf O O Hf Hf O O O Hf O O Hf O Hf O O O Hf Hf O O O Hf Hf O O O O Hf O O O O O O O O O In O In O In Ti Ti O Ti O In O O O Ti", "tags": "1011100110110100010100100110001000010111100100001000111100111110010101012111221222212211122121112112112221111211222212122112211221112212211122211111111111111111111111", "positions_angstrom": [[7.985, 2.755, 9.608], [5.072, 6.774, 6.474], [5.315, 6.505, 10.049], [7.656, 1.753, 12.266], [7.431, 9.601, 12.528], [7.881, 7.636, 6.137], [1.552, 8.604, 6.48], [2.998, 6.501, 10.759], [4.004, 5.636, 9.828], [4.148, 9.952, 6.312], [8.168, 0.295, 11.658], [0.727, 6.807, 9.855], [2.979, 3.093, 6.382], [4.168, 2.188, 12.137], [3.766, 5.393, 8.204], [9.77, 1.144, 8.569], [4.413, 2.364, 6.613], [7.146, 7.932, 12.422], [8.202, 1.289, 8.973], [4.081, 4.196, 10.549], [1.189, 4.68, 7.963], [5.832, 3.13, 6.305], [1.513, 8.55, 11.739], [2.469, 7.542, 7.344], [9.342, 5.638, 5.416], [1.556, 7.032, 11.197], [3.54, 0.746, 11.793], [9.357, 4.074, 5.863], [6.7, 7.83, 8.329], [0.802, 9.751, 7.343], [9.267, 3.799, 13.458], [0.252, 5.694, 8.824], [4.373, 0.968, 5.765], [9.897, 6.681, 7.824], [2.63, 5.498, 5.881], [7.476, 5.471, 9.161], [3.447, 0.871, 8.766], [9.743, 0.259, 11.769], [0.705, 9.971, 9.984], [1.527, 4.24, 15.522], [7.886, 4.374, 11.434], [7.42, 2.819, 6.585], [1.883, 1.278, 8.583], [4.2, 4.482, 13.277], [0.444, 3.66, 5.775], [4.423, 2.023, 8.201], [1.805, 4.212, 6.506], [0.62, 0.262, 8.582], [7.528, 7.564, 10.878], [3.784, 10.035, 7.905], [9.432, 7.019, 6.284], [6.34, 7.835, 6.751], [4.374, 10.293, 12.843], [9.878, 4.649, 9.705], [6.796, 6.861, 9.61], [0.933, 6.288, 12.511], [8.34, 2.939, 5.177], [7.462, 1.465, 7.518], [5.588, 7.687, 12.75], [3.895, 0.441, 10.254], [5.287, 3.937, 14.363], [8.323, 4.3, 9.87], [3.552, 3.68, 11.998], [3.541, 6.37, 6.929], [8.438, 3.956, 7.261], [7.696, 0.226, 10.082], [2.795, 9.296, 5.607], [7.905, 3.316, 12.638], [5.598, 9.187, 6.187], [1.954, 0.687, 11.956], [0.24, 7.899, 5.74], [0.772, 10.079, 11.694], [8.288, 3.09, 21.281], [5.322, 4.845, 15.667], [2.812, 6.624, 19.11], [7.149, 2.487, 17.352], [8.287, 10.091, 21.281], [4.449, 1.336, 21.778], [4.185, 4.858, 19.508], [1.784, 6.586, 22.873], [8.331, 1.338, 23.238], [10.816, 6.588, 21.479], [10.815, 3.087, 21.481], [8.17, 3.119, 19.195], [3.078, 4.836, 23.249], [1.784, 3.086, 22.874], [1.547, 6.635, 17.444], [8.245, 4.408, 15.808], [1.483, 10.26, 17.464], [8.331, 4.838, 23.236], [7.038, 3.085, 22.868], [4.254, 10.182, 17.737], [9.701, 4.837, 21.765], [2.9, 3.086, 19.2], [5.581, 1.271, 18.117], [8.075, 10.042, 19.204], [0.638, 1.336, 23.294], [9.437, 1.385, 19.636], [7.564, 1.532, 14.9], [5.892, 1.335, 23.299], [9.602, 3.132, 17.669], [9.567, 6.495, 17.634], [1.784, 10.085, 22.874], [0.637, 4.837, 23.295], [3.038, 6.589, 21.292], [6.906, 1.348, 19.578], [0.509, 4.907, 17.496], [9.379, 4.821, 19.639], [5.528, 8.419, 17.987], [10.814, 10.086, 21.482], [6.739, 3.912, 13.611], [4.21, 1.398, 19.649], [5.562, 10.086, 21.486], [7.038, 6.585, 22.867], [3.079, 1.339, 23.25], [5.891, 8.335, 23.299], [5.415, 5.113, 17.67], [9.701, 1.336, 21.766], [1.688, 1.325, 19.529], [3.036, 3.09, 21.29], [8.289, 6.59, 21.28], [8.14, 6.524, 19.086], [6.726, 10.114, 17.641], [3.079, 8.338, 23.247], [4.45, 8.336, 21.776], [6.917, 8.316, 19.434], [10.724, 8.307, 17.835], [5.891, 4.836, 23.298], [8.33, 8.337, 23.235], [1.636, 2.862, 17.579], [2.805, 10.118, 19.139], [10.746, 1.306, 18.067], [0.637, 8.335, 23.296], [5.562, 3.086, 21.486], [4.207, 6.729, 17.644], [7.038, 10.085, 22.868], [9.702, 8.336, 21.765], [2.326, 0.885, 15.067], [5.346, 9.293, 15.179], [6.71, 6.732, 17.514], [5.563, 6.585, 21.484], [4.449, 4.836, 21.777], [3.036, 10.092, 21.291], [6.903, 4.704, 19.001], [8.0, 7.016, 13.462], [4.321, 3.01, 17.584], [10.211, 6.012, 14.79], [4.204, 8.362, 19.606], [9.43, 8.246, 19.577], [2.955, 7.761, 14.272], [1.962, 3.656, 12.106], [5.856, 0.609, 14.326], [0.336, 8.699, 15.826], [2.898, 2.674, 15.876], [1.662, 4.817, 19.152], [0.89, 7.75, 14.081], [0.789, 0.027, 15.294], [4.397, 8.597, 13.802], [1.68, 8.384, 19.282], [8.468, 2.546, 16.047], [9.515, 10.074, 17.838], [0.885, 4.464, 13.586], [10.149, 1.378, 15.892], [0.542, 9.805, 13.544], [4.822, 2.416, 14.829], [8.591, 5.48, 14.416]]}, "run_times": ["melt and quench of 2 cells with the learned potential PET-MAD, 64 runs (166 atoms): 2,006 to 6,057 s each on 4 vCPUs (AMD EPYC, Intel Xeon).", "r²SCAN relaxation, 127 runs (166 atoms): 87 to 971 s each on 16 vCPUs (AMD EPYC, Intel Xeon).", "HSE06 single point, 4 runs (166 atoms): 554 to 1,938 s each on 16 vCPUs (AMD EPYC, Intel Xeon)."]}